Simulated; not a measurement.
{"formula": "InF2", "space_group": "C2/m", "property": "relaxed structure and formation energy", "method": {"name": "r²SCAN", "program": "dft", "known_error": "On oxides and halides in our tests, it missed measured formation enthalpies by 0.07 eV per atom and volumes by 1% on average. Its competing phases and elements may have used any of our builds. Put on one zero, their energies agreed within 0.13 meV per atom in nine of ten, but about one magnetic run in fifty ended in another state."}, "notes": ["A learned potential took the relaxation's first steps, and DFT finished it. No distortion of lower symmetry was looked for, except any that an order of spins or orbitals brings, so the crystal may be unstable against one.", "The hull is built from a list of measured and predicted phases of these elements, in the same method. Most of those were relaxed by a learned potential and then loosely by DFT, which in a few left the potential's cell as it was.", "A label such as F1 counts that element's sites, in the structure's order.", "The formation energy is relative to tetragonal In and F₂ molecules.", "The gap of a halide in r²SCAN is typically 25 to 35% too narrow, by our tests."], "structure": {"cell": {"a": 9.671, "b": 3.683, "c": 6.024, "beta": 124.11}, "sites": [["In", "4i", 0.1673, 0, 0.1858], ["F", "4i", 0.215, 0, 0.8313], ["F", "4i", 0.3701, 0, 0.5849]], "relaxed_in": "r²SCAN", "before_relaxation": {"source": "a calculated one from the Alexandria database", "space_group": "C2/m", "cell": {"a": 9.886, "b": 3.794, "c": 6.111, "beta": 125.33}, "sites": [["In", "4i", 0.169, 0, 0.1831], ["F", "4i", 0.218, 0, 0.8356], ["F", "4i", 0.372, 0, 0.5893]]}}, "values": {"formation_energy_eV_per_atom": -2.505, "energy_above_hull_meV_per_atom": 0, "cohesive_energy_eV_per_atom": 3.89, "band_gap_eV": 2.65, "gap_is_direct": false, "least_direct_gap_eV": 2.77, "density_g_per_cm3": 5.71, "volume_Å3_per_atom": 14.8, "magnetic_order": "none", "dimensions_of_bonding": 3, "is_polar": false, "nearest_neighbours_Å": {"In–F": 2.08}, "neighbours": {"In": "6 F at 2.08 to 2.45 Å and 1 In at 2.71 Å", "F1": "3 In (2 at 2.20 and 1 at 2.42 Å)", "F2": "3 In (1 at 2.08 and 2 at 2.45 Å)"}, "lowest_mixture_of_other_formulas": [{"formula": "In2F3", "space_group": "C2/m", "share_of_atoms": 0.556, "formation_energy_eV_per_atom": -2.248, "structure_is_from": "Alexandria"}, {"formula": "InF3", "space_group": "R-3c", "share_of_atoms": 0.444, "formation_energy_eV_per_atom": -2.804, "structure_is_from": "the Materials Project"}], "energy_above_that_mixture_meV_per_atom": -10}, "measured": ["Measured on InF2 (phase not stated): density 6.01 g/cm³.", "Measured on InF2 (phase not stated): density 6.1 g/cm³."], "notes_on_the_results": {"notes": ["Through its 6 F, In shares edges with 6 In.", "Another structure of this formula, one from Alexandria in space group C2/c, lies 7 meV per atom above the crystal.", "No moments survive from a start with parallel spins.", "The band gap is indirect, from a point near k = (1, 0.38, 0) to the zone-boundary point k = (1, 0, 0). The least direct gap lies at the zone-boundary point k = (1, 0, 0). Here k is in the reciprocal axes of the conventional cell."]}, "run_times": {"relaxation_and_ground_state": ["The learned potential PET-MAD, first guess at the structure, which DFT may not use (6 atoms): 12 s on 4 vCPUs (AMD EPYC).", "r²SCAN single point (6 atoms, 108 k-points, spin-polarised): 7 s on 4 vCPUs (AMD EPYC).", "r²SCAN relaxation (6 atoms, 108 k-points, 10 steps): 12 s on 4 vCPUs (AMD EPYC).", "r²SCAN relaxation (6 atoms, 400 k-points, 2 steps): 5 s on 16 vCPUs (AMD EPYC).", "r²SCAN single point with band energies, 3 runs (6 atoms, 96 k-points): from 5 s (bands at 15 k-points) to 10 s (bands at 165 k-points) on 4 vCPUs (AMD EPYC), summing to 21 s.", "Together these used 4.8 vCPU-minutes."]}}